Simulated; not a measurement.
{"formula": "ZrMn4Si2", "space_group": "P4_2/mnm", "property": "altermagnetism and spin splitting", "method": {"name": "r²SCAN", "program": "The DFT code and BoltzTraP2 26.3.1", "known_error": "Its classing of a given order agreed with a second analysis for all 137 antiferromagnets in our tests, and r²SCAN overstated the largest splitting by 40% in the one metal that we set against photoemission (Yang et al., arXiv:2405.12575)."}, "notes": ["The remaining notes are on the crystal's structure and ground state.", "r²SCAN can give a metal moments that are too large, or that the real one lacks, and can choose the wrong order."], "structure": {"cell": {"a": 7.174, "c": 3.857}, "sites": [["Zr", "2a", 0, 0, 0], ["Mn", "8i", 0.1515, 0.5954, 0], ["Si", "4f", 0.2909, 0.2909, 0]], "relaxed_in": "r²SCAN", "starting_structure": "a calculated one, made by putting other elements into a structure from the Materials Project or the Crystallography Open Database and relaxing it with the learned potential PET-OMat"}, "values": {"is_altermagnet": true, "largest_spin_moment_within_a_sphere_μB": 2.83, "wave_type": "d", "mean_splitting_in_the_top_1_eV_of_filled_states_eV": 0.072, "mean_splitting_in_the_bottom_1_eV_of_empty_states_eV": 0.064, "largest_splitting_in_those_filled_states_eV": 0.626, "largest_spin_polarisation_of_a_current_percent": 20, "is_clearly_below_other_sorts_of_order": null, "best_other_order_less_best_altermagnet_meV_per_magnetic_atom": 13}, "ground_state": {"method": "r²SCAN", "program": "dft", "energy_above_hull_meV_per_atom": 39, "magnetic_order": "antiferromagnetic"}, "notes_on_the_results": {"notes": ["In the calculated order, spins are parallel out to 2.57 Å, and opposed in all of the Mn–Mn pairs at 2.65 Å. The real crystal's pattern can be another.", "It is an altermagnet, of d-wave type. No translation or inversion takes one spin's atoms to the other's, but a fourfold screw rotation does. So the two spins' bands are split, with a sign that changes across two surfaces through Γ. Of the orders that were searched, the best that isn't an altermagnet lies 13 meV per Mn higher. An order that alternates from cell to cell is no altermagnet. For each of the 5 distinct ways to double the cell, the one that is most like this order was also run, with no atom moved from this order's own relaxed structure. The lowest of those, which alternates across the (100) planes, lies 61 meV per Mn higher. The energy that is given for the best other order counts the lowest of the doubled cells too.", "The splittings leave out spin–orbit coupling, and are between each band and the same band of the other spin at its k-point. A mean splitting is over a mesh of 1,009 k-points that is skewed to keep off the planes where symmetry allows no splitting. The largest splitting found in the top 1 eV of the filled states is 0.63 eV, between −0.63 and 0.00 eV from the Fermi level, at a point near k = (0.17, 0.14, 0.49). Bands are paired in order of energy, which understates a splitting where they cross. By BoltzTraP2, at 300 K and with one relaxation time for both spins, a current is polarised by up to 20%, one way along [1 1 0] and the other way along [1 −1 0]. Here k is in the reciprocal axes of the conventional cell."]}, "run_times": {"this_property": ["r²SCAN single point with band energies (14 atoms, 448 k-points, bands at 504 k-points, spin-polarised): 48 s on 16 vCPUs (AMD EPYC).", "BoltzTraP2, band interpolation and Boltzmann transport for one spin (14 atoms, 9 bands, 192 irreducible k-points): 3 s on 16 vCPUs (Intel Xeon).", "r²SCAN single point, 6 runs (spin-polarised): from 12 s (14 atoms, 192 k-points) to 61 s (28 atoms, 96 k-points) on 16 vCPUs (AMD EPYC), summing to 3.5 min.", "Together these used 69 vCPU-minutes."]}}